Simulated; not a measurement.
{"formula": "Cu3SbSe3", "space_group": "Pnma", "property": "relaxed structure and ground state", "method": {"name": "r²SCAN+D4", "program": "dft", "in_general": "The crystal is relaxed with density functional theory in a plane-wave PAW code, using r²SCAN+D4, with spin. That is r²SCAN, a meta-GGA functional, with the D4 correction for dispersion forces. DFT starts from a learned potential's guess (PET-MAD or PET-OMat) where that lies near the starting structure, and from the starting structure too where the guess goes far. A few collinear magnetic orders are tried wherever a moment survives, and the relaxation keeps the starting symmetry unless such an order lowers it. All this is at 0 K, for perfectly ordered crystals, without zero-point energy, spin–orbit coupling or a Hubbard U. D4 adds an attraction between pairs of atoms, whose strength goes by their elements, their numbers of neighbours and their estimated charges, and a term for triples. For many elements the pairs' strength can change abruptly with the number of neighbours, which put steps of up to 40 meV per atom in the energies of their measured crystals as we scaled the cells. Such steps turned up with Be, Na, Mg, K, Ca, Cr, Mn, Fe, Co, Ni, Rb, Sr, Tc, Ru, Pd, In, Sn, Cs, Ba, Eu, Re, Os, Tl and Pb, though seldom with some of them. Smaller ones, of up to about 7 meV per atom, also turned up with some of the other elements, most often Mo and W."}, "values": {"volume_Å3_per_atom": 20.36, "density_g_per_cm3": 6.4, "formation_energy_eV_per_atom": -0.171, "band_gap_eV": 0.71, "least_direct_gap_eV": 0.9, "magnetic_order": "none"}, "structure": {"cell": {"a": 7.978, "b": 10.569, "c": 6.761}, "sites": [["Cu", "4c", 0.2065, 0.25, 0.0533], ["Cu", "8d", 0.1022, 0.0508, 0.2291], ["Sb", "4c", 0.2493, 0.25, 0.6162], ["Se", "4c", 0.0072, 0.25, 0.3576], ["Se", "8d", 0.1578, 0.0593, 0.8454]], "relaxed_in": "r²SCAN+D4", "starting_structure": "a measured one from the Crystallography Open Database", "before_relaxation": {"space_group": "Pnma", "cell": {"a": 7.986, "b": 10.614, "c": 6.837}, "sites": [["Cu", "4c", 0.1912, 0.25, 0.0691], ["Cu", "8d", 0.0913, 0.0427, 0.2554], ["Sb", "4c", 0.2511, 0.25, 0.6115], ["Se", "4c", 0.006, 0.25, 0.3643], ["Se", "8d", 0.1611, 0.0658, 0.8447]]}}, "measured": ["Measured at an unlisted temperature: a = 7.986 Å, b = 10.614 Å and c = 6.837 Å (Pfitzner, Zeitschrift für anorganische und allgemeine Chemie 621, 685, 1995; COD 1536567). The relaxed volume is 1.6% smaller. In the measured cell, the relaxed fractional coordinates put every atom within 0.22 Å of its measured place. One Sb atom's nearest Cu in the measured crystal lies at 3.16 Å, and in the relaxed one those two lie 2.97 Å apart. One Cu atom's 2 nearest Cu in the measured crystal lie at a mean of 2.66 Å, and in the relaxed one the same atoms lie at a mean of 2.56 Å. Either the calculation or the measurement may be at fault, since published coordinates are often much less sure than the cell."], "notes_on_the_results": {"notes": ["Relaxed Cu₃SbSe₃: space group Pnma, 28 atoms in the primitive cell, 20.36 Å³ per atom, 6.40 g/cm³", "Neighbours: Cu1 has 4 Se (1 at 2.47, 2 at 2.49 and 1 at 2.60 Å), 2 Cu at 2.56 Å and 1 Sb at 2.97 Å [CuSe₄ tetrahedron, angles 107 to 114°]. Cu2 has 4 Se at 2.37 to 2.63 Å and 1 Cu at 2.56 Å [CuSe₄, with angles of 87 to 124°]. Sb has 3 Se (1 at 2.61 and 2 at 2.65 Å) and 1 Cu at 2.97 Å [SbSe₃, with angles of 99 and 101°]. Se1 has 4 Cu (2 at 2.40, 1 at 2.47 and 1 at 2.60 Å) and 1 Sb at 2.61 Å. Se2 has 4 Cu at 2.37 to 2.63 Å and 1 Sb at 2.65 Å.", "DFT ends in this structure both from the starting structure and from a learned potential's guess.", "Formation energy: −0.171 eV per atom, from fcc Cu (space group Fm-3m), rhombohedral Sb (space group R-3m) and trigonal Se (space group P3_121).", "Magnetism: no moments survive from a start with parallel spins.", "Band gap (r²SCAN+D4): 0.71 eV, indirect, from Γ to the zone-boundary point k = (0, 0.5, 0.5). The least direct gap is 0.90 eV, at a point near k = (0.17, 0, 0). Here k is in the reciprocal axes of the conventional cell."]}, "run_times": {"this_calculation": ["The learned potential PET-MAD, first guess at the structure, which DFT may not use (28 atoms): 16 s on 4 vCPUs (AMD EPYC).", "r²SCAN+D4 single point, 5 runs (28 atoms): from 15 s (24 k-points, spin-polarised) to 50 s (96 k-points) on 16 vCPUs (AMD EPYC), summing to 2.1 min.", "r²SCAN+D4 relaxation, 2 runs (28 atoms): 23 s (36 k-points, 8 steps) and 31 s (24 k-points, 7 steps) on 16 vCPUs (AMD EPYC).", "r²SCAN+D4 single point with band energies, 6 runs (28 atoms, 54 k-points): from 11 s (bands at 4 k-points) to 29 s (bands at 36 k-points) on 16 vCPUs (AMD EPYC), summing to 1.9 min.", "Together these used 79 vCPU-minutes."]}}